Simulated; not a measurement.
{"formula": "LaMg3", "space_group": "Fm-3m", "property": "plasma frequency and Fermi velocity", "method": {"name": "r²SCAN", "program": "The DFT code and BoltzTraP2 26.3.1", "known_error": "In our tests on 28 metals, its plasma frequencies missed the measured ones by 13% in the median and were mostly too high, most of all in the magnets Fe and FeSn, at 1.7 and 2.6 times the measured."}, "notes": ["BoltzTraP2 interpolated the bands from 165 irreducible k-points. The sums over the Fermi surface are at 300 K, without spin–orbit coupling. The plasma frequency is Drude's, unscreened. All electrons are taken to have one mean free path λ, which isn't calculated. Correlations that make electrons heavier are left out."], "caution": "The crystal's structure or ground state is in some doubt; see the notes after the results.", "values": {"plasma_frequency_eV": 4.13, "rms_fermi_velocity_1e5_m_per_s": 6.02, "resistivity_times_mean_free_path_1e-16_ohm_m2": 17.5}, "structure": {"cell": {"a": 7.501}, "sites": [["La", "4a", 0, 0, 0], ["Mg", "4b", 0.5, 0.5, 0.5], ["Mg", "8c", 0.25, 0.25, 0.25]], "relaxed_in": "r²SCAN", "starting_structure": "a measured one from the Crystallography Open Database"}, "ground_state": {"method": "r²SCAN", "program": "dft", "energy_above_hull_meV_per_atom": 0, "magnetic_order": "none"}, "notes_on_the_results": {"notes": ["The remaining notes are on the crystal's structure and ground state.", "Learned potentials relaxed some other structures of this formula and put them higher, and DFT didn't calculate them, so one may still be lower."]}, "run_times": {"this_property": ["r²SCAN single point with band energies, 5 runs (4 atoms, 432 k-points): from 4 s (bands at 35 k-points) to 12 s (bands at 320 k-points) on 4 vCPUs (Intel Xeon), summing to 36 s.", "BoltzTraP2, band interpolation and Boltzmann transport, 3 runs (4 atoms, 3 bands): from 5 s (73 irreducible k-points) to 6 s (35 irreducible k-points) on 4 vCPUs (AMD EPYC), summing to 16 s.", "Together these used 3.5 vCPU-minutes."]}}